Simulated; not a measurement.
{"material": "β-Al₀.₇₅Ga₁.₂₅O₃/β-Al₀.₂₅In₀.₂₅Ga₁.₅O₃ on β-Ga₂O₃(001)", "family": "junctions of β-Ga₂O₃'s alloys", "design": {"substrate": "beta-Ga2O3", "face": "001", "first": "beta-Al0.75Ga1.25O3", "second": "beta-Al0.25In0.25Ga1.5O3"}, "junction": "β-Al₀.₇₅Ga₁.₂₅O₃/β-Al₀.₂₅In₀.₂₅Ga₁.₅O₃ on β-Ga₂O₃(001)", "structure": "β-gallia", "substrate": "β-Ga₂O₃", "face": "(001)", "method": {"program": "dft", "version": "0.2.0 for most permittivities and relaxations of superlattices", "settings": "PAW at 520 eV. Each layer is relaxed in r²SCAN as a strained bulk crystal. Its band edges are those of a dielectric-dependent hybrid, which is PBE0 with its share of exact exchange set once to the inverse of the layer's electronic permittivity in r²SCAN. r²SCAN adds the shifts from a finer k-mesh and from spin–orbit coupling. The potentials at the atoms of an r²SCAN superlattice line up the two layers, whose middles are held while the interfaces relax, and the barriers are the mean of its two interfaces'."}, "check_against_measurements": {"summary": "The barrier for electrons was compared with 10 measured junctions of β-(Al,Ga)₂O₃ on β-Ga₂O₃ (Bhuiyan et al., 2020, 2021 and 2023; Wakabayashi et al., 2018), each a valence offset from photoemission plus measured gaps, with up to 52% Al, which was rounded to eighths. Its mean error was 0.07 eV in a value and 0.12 eV in a change between two junctions, but nine of the ten come from one laboratory and are uncertain by 0.15 to 0.2 eV, and four are on (100), which isn't offered here since its calculated value depends by up to 0.2 eV on where the alloy's cell is cut. The barrier for holes, on which the type of alignment rests, failed its check, and the face's effect, alloys with In or more Al, other substrates and the gaps are unchecked.", "properties": {"barrier for electrons": {"bar": "met", "least_change_taken_as_resolved": "0.2 eV"}}, "failed": {"barrier for holes": "an error in a change of 0.133 eV, against a bar of 0.06 and 0.125 for predicting no change"}}, "warnings": "An alloy is one small ordered cell, the interfaces are undoped, and the atoms don't vibrate. Whether a layer could be grown, or would relax its strain, separate or take another structure, is untested.", "definitions": "The barrier for electrons is the second layer's conduction edge less the first's, and that for holes is the first's valence edge less the second's. Of the four methods, the last is the result, and the only one that the check against measurements speaks of. The substrate only sets the lattice in the plane. Strain is positive under tension, against a lattice that in an alloy is interpolated linearly between calculated ones.", "barriers_from_the_first_layer_into_the_second_eV": {"r²SCAN": {"electrons": -0.575, "holes": 0.106}, "HSE06": {"electrons": -0.568, "holes": 0.089}, "dielectric-dependent hybrid": {"electrons": -0.642, "holes": -0.036}, "that hybrid with spin–orbit coupling": {"electrons": -0.641, "holes": -0.036}}, "calculated_alignment": "between straddling and staggered, as one barrier is under 0.1 eV", "layers": [{"material": "β-Al₀.₇₅Ga₁.₂₅O₃", "is_an_ordered_model_of_an_alloy": true, "strains_along_the_cell_vectors_in_the_plane_percent": [1.39, 1.6], "principal_strains_in_the_plane_percent": [1.39, 1.6], "strain_along_the_growth_percent": -0.91, "mean_bonds_A": {"Al–O": 1.951, "Ga–O": 2.001, "Ga–O in tetrahedra": 1.852}, "electronic_permittivity_r2scan": 3.47, "share_of_exact_exchange": 0.288, "orbitals_of_the_edges_r2scan": {"valence": {"O 2p": 0.985, "Ga 3d": 0.01}, "conduction": {"O 2s": 0.305, "O 2p": 0.051, "Al 3s": 0.136, "Ga 4s": 0.499, "Ga 4p": 0.007}}, "gap_eV": {"r²SCAN": 3.466, "HSE06": 4.593, "dielectric-dependent hybrid": 5.713, "that hybrid with spin–orbit coupling": 5.714}, "structure_before_relaxing_A": {"symbols": ["O", "O", "O", "O", "O", "O", "O", "O", "O", "O", "O", "O", "Al", "Al", "Al", "Ga", "Ga", "Ga", "Ga", "Ga"], "cell": [[12.254, 0.0, 0.0], [0.0, 3.039, 0.0], [-1.366191, 0.0, 5.520521]], "positions": [[1.871629, 0.0, 0.607257], [7.998629, 1.5195, 0.607257], [5.726873, 0.0, 1.418774], [11.853873, 1.5195, 1.418774], [9.537033, 0.0, 2.412468], [3.410033, 1.5195, 2.412468], [1.350777, 0.0, 3.108053], [7.477777, 1.5195, 3.108053], [5.160936, 0.0, 4.101747], [-0.966064, 1.5195, 4.101747], [9.01618, 0.0, 4.913264], [2.88918, 1.5195, 4.913264], [7.658656, 0.0, 1.733444], [1.531656, 1.5195, 1.733444], [3.229153, 0.0, 3.787077], [9.356153, 1.5195, 3.787077], [10.871071, 0.0, 1.131707], [4.744071, 1.5195, 1.131707], [0.016738, 0.0, 4.388814], [6.143738, 1.5195, 4.388814]]}, "structure_after_relaxing_A": {"symbols": ["O", "O", "O", "O", "O", "O", "O", "O", "O", "O", "O", "O", "Al", "Al", "Al", "Ga", "Ga", "Ga", "Ga", "Ga"], "cell": [[12.254, 0.0, 0.0], [0.0, 3.039, 0.0], [-1.423292, 0.0, 5.519195]], "positions": [[1.825313, -0.0, 0.659228], [7.900598, 1.5195, 0.622212], [5.755457, 0.0, 1.426624], [11.926111, 1.5195, 1.457805], [9.458773, -0.0, 2.363012], [3.350921, 1.5195, 2.402538], [1.378149, 0.0, 3.118482], [7.427922, 1.5195, 3.07997], [5.038963, -0.0, 4.065921], [-1.004961, 1.5195, 4.092087], [8.993868, 0.0, 4.934544], [2.890735, 1.5195, 4.872104], [7.610368, -0.0, 1.720552], [1.530767, 1.5195, 1.757327], [3.196679, 0.0, 3.770167], [9.319588, 1.5195, 3.781582], [10.911313, 0.0, 1.178466], [4.745164, 1.5195, 1.137482], [-0.000288, 0.0, 4.392898], [6.051638, 1.5195, 4.358943]]}}, {"material": "β-Al₀.₂₅In₀.₂₅Ga₁.₅O₃", "is_an_ordered_model_of_an_alloy": true, "strains_along_the_cell_vectors_in_the_plane_percent": [-1.02, -1.01], "principal_strains_in_the_plane_percent": [-1.02, -1.01], "strain_along_the_growth_percent": 0.82, "mean_bonds_A": {"In–O": 2.133, "Al–O": 1.945, "Ga–O": 2.001, "Ga–O in tetrahedra": 1.843}, "electronic_permittivity_r2scan": 3.7, "share_of_exact_exchange": 0.27, "orbitals_of_the_edges_r2scan": {"valence": {"O 2p": 0.981, "Ga 4p": 0.007, "Ga 3d": 0.005}, "conduction": {"O 2s": 0.305, "O 2p": 0.037, "In 5s": 0.124, "Al 3s": 0.037, "Ga 4s": 0.48, "Ga 4p": 0.015}}, "gap_eV": {"r²SCAN": 2.997, "HSE06": 4.113, "dielectric-dependent hybrid": 5.035, "that hybrid with spin–orbit coupling": 5.036}, "structure_before_relaxing_A": {"symbols": ["O", "O", "O", "O", "O", "O", "O", "O", "O", "O", "O", "O", "In", "Al", "Ga", "Ga", "Ga", "Ga", "Ga", "Ga"], "cell": [[12.254, 0.0, 0.0], [0.0, 3.039, 0.0], [-1.356653, 0.0, 5.714983]], "positions": [[1.872678, 0.0, 0.628648], [7.999678, 1.5195, 0.628648], [5.729324, 0.0, 1.468751], [11.856324, 1.5195, 1.468751], [9.541201, 0.0, 2.497448], [3.414201, 1.5195, 2.497448], [1.356146, 0.0, 3.217535], [7.483146, 1.5195, 3.217535], [5.168023, 0.0, 4.246232], [-0.958977, 1.5195, 4.246232], [9.024669, 0.0, 5.086335], [2.897669, 1.5195, 5.086335], [7.661651, 0.0, 1.794505], [1.534651, 1.5195, 1.794505], [3.235696, 0.0, 3.920478], [9.362696, 1.5195, 3.920478], [10.873026, 0.0, 1.171571], [4.746026, 1.5195, 1.171571], [0.024321, 0.0, 4.543411], [6.151321, 1.5195, 4.543411]]}, "structure_after_relaxing_A": {"symbols": ["O", "O", "O", "O", "O", "O", "O", "O", "O", "O", "O", "O", "In", "Al", "Ga", "Ga", "Ga", "Ga", "Ga", "Ga"], "cell": [[12.254, 0.0, 0.0], [0.0, 3.039, 0.0], [-1.344973, 0.0, 5.726846]], "positions": [[1.863826, -0.0, 0.700384], [8.060545, 1.5195, 0.471579], [5.551472, -0.0, 1.361045], [11.958972, 1.5195, 1.504156], [9.684866, 0.0, 2.599188], [3.313929, 1.5195, 2.453299], [1.331437, -0.0, 3.173533], [7.534432, 1.5195, 3.350351], [5.105568, -0.0, 4.176462], [-0.862609, 1.5195, 4.330888], [9.162024, 0.0, 5.180078], [2.814063, 1.5195, 5.012792], [7.634461, -0.0, 1.816306], [1.510571, 1.5195, 1.824376], [3.195751, -0.0, 3.849309], [9.488, 1.5195, 4.024526], [10.966371, 0.0, 1.237881], [4.564347, 1.5195, 1.074418], [0.121343, 0.0, 4.620053], [6.090899, 1.5195, 4.50784]]}}], "superlattice": {"thicknesses_A": {"β-Al₀.₂₅In₀.₂₅Ga₁.₅O₃": 14.3, "β-Al₀.₇₅Ga₁.₂₅O₃": 13.8}, "atoms_held": [1, 4, 7, 10, 13, 16, 19, 21, 23, 25, 26, 28, 31, 34, 37, 39, 41, 44, 46, 48, 51, 53, 54, 56, 58, 60, 63, 66, 69, 72, 75, 78, 80, 82, 85, 88, 91, 93, 95, 98], "structure_before_relaxing_A": {"symbols": ["O", "O", "O", "O", "O", "O", "O", "O", "O", "O", "O", "O", "O", "O", "O", "O", "O", "O", "O", "O", "O", "O", "O", "O", "O", "O", "O", "O", "O", "O", "In", "In", "In", "Al", "Al", "Al", "Ga", "Ga", "Ga", "Ga", "Ga", "Ga", "Ga", "Ga", "Ga", "Ga", "Ga", "Ga", "Ga", "Ga", "O", "O", "O", "O", "O", "O", "O", "O", "O", "O", "O", "O", "O", "O", "O", "O", "O", "O", "O", "O", "O", "O", "O", "O", "O", "O", "O", "O", "O", "O", "Al", "Al", "Al", "Al", "Al", "Al", "Al", "Ga", "Ga", "Ga", "Ga", "Ga", "Ga", "Ga", "Ga", "Ga", "Ga", "Ga", "Ga", "Ga"], "cell": [[12.254, 0.0, 0.0], [0.0, 3.039, 0.0], [5.333338, 0.0, 28.115102]], "positions": [[1.863826, 0.0, 0.700384], [12.772853, 0.0, 6.42723], [11.42788, 0.0, 12.154076], [8.060545, 1.5195, 0.471579], [6.715572, 1.5195, 6.198425], [5.370599, 1.5195, 11.925271], [5.551472, 0.0, 1.361045], [4.206499, 0.0, 7.087891], [2.861526, 0.0, 12.814737], [11.958972, 1.5195, 1.504156], [10.613999, 1.5195, 7.231002], [9.269026, 1.5195, 12.957848], [9.684866, 0.0, 2.599188], [8.339893, 0.0, 8.326034], [6.99492, 0.0, 14.05288], [3.313929, 1.5195, 2.453299], [1.968956, 1.5195, 8.180145], [12.877983, 1.5195, 13.906991], [1.331437, 0.0, 3.173533], [12.240464, 0.0, 8.900379], [7.534432, 1.5195, 3.350351], [6.189459, 1.5195, 9.077197], [5.105568, 0.0, 4.176462], [3.760595, 0.0, 9.903308], [11.391391, 1.5195, 4.330888], [10.046418, 1.5195, 10.057734], [9.162024, 0.0, 5.180078], [7.817051, 0.0, 10.906924], [2.814063, 1.5195, 5.012792], [13.72309, 1.5195, 10.739638], [7.634461, 0.0, 1.816306], [6.289488, 0.0, 7.543152], [4.944515, 0.0, 13.269998], [1.510571, 1.5195, 1.824376], [12.419598, 1.5195, 7.551222], [11.074625, 1.5195, 13.278068], [3.195751, 0.0, 3.849309], [1.850778, 0.0, 9.576155], [9.488, 1.5195, 4.024526], [8.143027, 1.5195, 9.751372], [10.966371, 0.0, 1.237881], [9.621398, 0.0, 6.964727], [8.276425, 0.0, 12.691573], [4.564347, 1.5195, 1.074418], [3.219374, 1.5195, 6.801264], [14.128401, 1.5195, 12.52811], [12.375343, 0.0, 4.620053], [11.03037, 0.0, 10.346899], [6.090899, 1.5195, 4.50784], [4.745926, 1.5195, 10.234686], [10.005235, 0.0, 17.735941], [8.581943, 0.0, 23.255136], [3.82652, 1.5195, 17.698925], [14.657228, 1.5195, 23.21812], [13.935379, 0.0, 18.503337], [12.512087, 0.0, 24.022532], [7.852033, 1.5195, 18.534518], [6.428741, 1.5195, 24.053713], [5.384695, 0.0, 19.439725], [16.215403, 0.0, 24.95892], [11.530843, 1.5195, 19.479251], [10.107551, 1.5195, 24.998446], [10.981363, 0.0, 14.676], [9.558071, 0.0, 20.195195], [8.134779, 0.0, 25.71439], [4.777136, 1.5195, 14.637488], [15.607844, 1.5195, 20.156683], [14.184552, 1.5195, 25.675878], [14.642177, 0.0, 15.623439], [13.218885, 0.0, 21.142634], [11.795593, 0.0, 26.661829], [8.598253, 1.5195, 15.649605], [7.174961, 1.5195, 21.1688], [5.751669, 1.5195, 26.687995], [6.343082, 0.0, 16.492062], [4.91979, 0.0, 22.011257], [15.750498, 0.0, 27.530452], [12.493949, 1.5195, 16.429622], [11.070657, 1.5195, 21.948817], [9.647365, 1.5195, 27.468012], [15.79029, 0.0, 18.797265], [14.366998, 0.0, 24.31646], [9.710689, 1.5195, 18.83404], [8.287397, 1.5195, 24.353235], [12.799893, 0.0, 15.327685], [11.376601, 0.0, 20.84688], [9.953309, 0.0, 26.366075], [6.668802, 1.5195, 15.3391], [5.24551, 1.5195, 20.858295], [16.076218, 1.5195, 26.37749], [6.837235, 0.0, 18.255179], [5.413943, 0.0, 23.774374], [12.925086, 1.5195, 18.214195], [11.501794, 1.5195, 23.73339], [9.602926, 0.0, 15.950416], [8.179634, 0.0, 21.469611], [6.756342, 0.0, 26.988806], [3.400852, 1.5195, 15.916461], [14.23156, 1.5195, 21.435656], [12.808268, 1.5195, 26.954851]]}, "structure_after_relaxing_A": {"symbols": ["O", "O", "O", "O", "O", "O", "O", "O", "O", "O", "O", "O", "O", "O", "O", "O", "O", "O", "O", "O", "O", "O", "O", "O", "O", "O", "O", "O", "O", "O", "In", "In", "In", "Al", "Al", "Al", "Ga", "Ga", "Ga", "Ga", "Ga", "Ga", "Ga", "Ga", "Ga", "Ga", "Ga", "Ga", "Ga", "Ga", "O", "O", "O", "O", "O", "O", "O", "O", "O", "O", "O", "O", "O", "O", "O", "O", "O", "O", "O", "O", "O", "O", "O", "O", "O", "O", "O", "O", "O", "O", "Al", "Al", "Al", "Al", "Al", "Al", "Al", "Ga", "Ga", "Ga", "Ga", "Ga", "Ga", "Ga", "Ga", "Ga", "Ga", "Ga", "Ga", "Ga"], "cell": [[12.254, 0.0, 0.0], [0.0, 3.039, 0.0], [5.333338, 0.0, 28.115102]], "positions": [[1.855958, 0.0, 0.712586], [12.772853, 0.0, 6.42723], [11.45374, -0.0, 12.151432], [8.088977, 1.5195, 0.458026], [6.715572, 1.5195, 6.198425], [5.358803, 1.5195, 11.910748], [5.561614, 0.0, 1.425831], [4.206499, 0.0, 7.087891], [2.827635, -0.0, 12.78087], [11.957863, 1.5195, 1.499017], [10.613999, 1.5195, 7.231002], [9.294767, 1.5195, 12.954156], [9.687917, 0.0, 2.605137], [8.339893, 0.0, 8.326034], [6.962834, -0.0, 13.978946], [3.312443, 1.5195, 2.460021], [1.968956, 1.5195, 8.180145], [12.886318, 1.5195, 13.943192], [1.329748, 0.0, 3.176739], [12.240464, 0.0, 8.900379], [7.537061, 1.5195, 3.348617], [6.189459, 1.5195, 9.077197], [5.100829, 0.0, 4.19858], [3.760595, 0.0, 9.903308], [11.390975, 1.5195, 4.330928], [10.046418, 1.5195, 10.057734], [9.162024, 0.0, 5.180078], [7.821094, -0.0, 10.900095], [2.814063, 1.5195, 5.012792], [13.705727, 1.5195, 10.731937], [7.64817, -0.0, 1.80234], [6.289488, 0.0, 7.543152], [4.892888, -0.0, 13.235223], [1.508403, 1.5195, 1.838168], [12.419598, 1.5195, 7.551222], [11.106755, 1.5195, 13.27386], [3.198982, 0.0, 3.853371], [1.850778, 0.0, 9.576155], [9.482535, 1.5195, 4.025924], [8.143027, 1.5195, 9.751372], [10.961966, 0.0, 1.244582], [9.621398, 0.0, 6.964727], [8.290759, -0.0, 12.67115], [4.58929, 1.5195, 1.103504], [3.219374, 1.5195, 6.801264], [14.093857, 1.5195, 12.523206], [12.375343, 0.0, 4.620053], [11.035083, -0.0, 10.341245], [6.090899, 1.5195, 4.50784], [4.741925, 1.5195, 10.221337], [10.023426, 0.0, 17.745442], [8.581943, 0.0, 23.255136], [3.810605, 1.5195, 17.706889], [14.657228, 1.5195, 23.21812], [13.935379, 0.0, 18.503337], [12.515812, 0.0, 24.034601], [7.852033, 1.5195, 18.534518], [6.423722, 1.5195, 24.042868], [5.384695, 0.0, 19.439725], [16.227977, 0.0, 24.976955], [11.530843, 1.5195, 19.479251], [10.100138, 1.5195, 24.986359], [10.960706, -0.0, 14.638892], [9.558071, 0.0, 20.195195], [8.116285, -0.0, 25.700291], [4.782329, 1.5195, 14.772387], [15.607844, 1.5195, 20.156683], [14.204287, 1.5195, 25.660474], [14.617308, -0.0, 15.573726], [13.218885, 0.0, 21.142634], [11.758017, -0.0, 26.659514], [8.652503, 1.5195, 15.673659], [7.174961, 1.5195, 21.1688], [5.783691, 1.5195, 26.711093], [6.389707, 0.0, 16.506244], [4.91979, 0.0, 22.011257], [15.815452, 0.0, 27.577554], [12.486416, 1.5195, 16.415488], [11.070657, 1.5195, 21.948817], [9.579964, 1.5195, 27.426078], [15.79029, 0.0, 18.797265], [14.389699, 0.0, 24.320255], [9.710689, 1.5195, 18.83404], [8.270721, 1.5195, 24.351919], [12.768317, -0.0, 15.291595], [11.376601, 0.0, 20.84688], [9.920959, -0.0, 26.339701], [6.747436, 1.5195, 15.372884], [5.24551, 1.5195, 20.858295], [16.099686, 1.5195, 26.422345], [6.843975, 0.0, 18.270226], [5.413943, 0.0, 23.774374], [12.916524, 1.5195, 18.208493], [11.501794, 1.5195, 23.73339], [9.635866, 0.0, 15.957317], [8.179634, 0.0, 21.469611], [6.778349, 0.0, 27.034979], [3.34073, 1.5195, 15.948563], [14.23156, 1.5195, 21.435656], [12.789319, 1.5195, 26.87441]]}}, "run_times": ["r²SCAN relaxation of a strained layer in the DFT code, 2 runs (20 atoms): 44 to 63 s each on 16 vCPUs (AMD EPYC, Intel Xeon).", "r²SCAN bands and permittivity of a strained layer in the DFT code, 2 runs (20 atoms): 68 to 110 s each on 16 vCPUs (AMD EPYC).", "r²SCAN, HSE06, dielectric-dependent hybrid and spin–orbit levels of a strained layer in the DFT code, 2 runs (20 atoms): 65 to 191 s each on 16 vCPUs (AMD EPYC).", "r²SCAN relaxation of the superlattice (100 atoms): 62 s on 16 vCPUs (AMD EPYC)."]}